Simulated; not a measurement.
{"material": "amorphous Bi₅₄La₂₆Hf₂₀ oxide", "nominal_atomic_percent": {"Bi": 20.77, "Hf": 7.69, "La": 10.0, "O": 61.54}, "how_its_cells_were_made": "The learned potential PET-MAD-S 1.6 cooled 6 melts of about 100 atoms (starting temperature 4300 to 4500 K) at 95 to 98 K/ps, with its pressure corrected to DFT's, to 45% of their starting temperature, and then to 300 K in a few ps. VASP, in r²SCAN+rVV10 without spin, then relaxed each glass's atoms and volume at 0 K. Springs kept the hot anions from pairing. So fast a quench leaves more disorder than a real glass has, and the composition may really crystallise or unmix.", "cell": "Number 3 of 6. One cell's values scatter about the glass's.", "atoms_in_the_cell": {"Bi": 20, "Hf": 7, "La": 10, "O": 59}, "structure": {"method": "A learned potential's quench, last relaxed in r²SCAN+rVV10 by our DFT code.", "cubic_cell_side_angstrom": 11.906, "positions_angstrom": {"Bi": [[3.93, 4.03, 1.73], [3.1, 3.86, 5.89], [7.36, 1.68, 7.88], [9.88, 7.73, 1.1], [10.89, 11.08, 5.02], [11.81, 4.95, 0.52], [3.77, 7.99, 8.14], [6.58, 1.77, 11.41], [5.62, 1.84, 4.46], [3.66, 0.39, 1.4], [7.87, 0.05, 2.57], [8.43, 6.91, 4.48], [9.47, 3.28, 10.59], [6.31, 9.55, 11.8], [5.07, 9.6, 3.44], [6.73, 6.07, 0.31], [9.87, 11.38, 11.2], [0.95, 1.43, 10.59], [4.54, 11.09, 6.59], [1.88, 9.2, 4.89]], "Hf": [[4.02, 1.8, 9.06], [1.93, 0.72, 4.23], [4.91, 6.12, 4.23], [0.41, 7.99, 10.03], [8.61, 4.52, 6.86], [1.88, 6.62, 2.76], [3.47, 10.69, 10.3]], "La": [[3.45, 7.2, 11.6], [11.17, 1.56, 2.01], [8.27, 3.86, 2.56], [0.9, 10.76, 8.04], [0.97, 10.08, 0.99], [1.95, 4.55, 9.26], [0.03, 6.75, 6.62], [5.7, 5.0, 8.43], [8.76, 6.88, 9.46], [11.55, 2.61, 6.72]], "O": [[9.23, 2.5, 7.21], [3.34, 10.81, 2.88], [6.57, 6.39, 10.14], [2.34, 0.48, 9.17], [1.48, 4.86, 6.86], [7.85, 0.18, 0.46], [5.52, 7.78, 0.75], [2.06, 8.14, 1.49], [4.32, 10.33, 0.25], [8.57, 4.55, 9.02], [4.66, 5.73, 6.13], [9.13, 1.74, 3.07], [6.47, 10.1, 1.98], [10.89, 7.62, 8.65], [2.6, 11.37, 5.74], [1.13, 6.34, 10.71], [5.88, 2.7, 9.39], [11.75, 11.48, 10.01], [3.73, 7.6, 3.54], [6.79, 3.47, 6.92], [4.5, 8.84, 10.0], [4.93, 0.2, 10.01], [8.18, 4.87, 4.82], [1.61, 7.94, 8.18], [3.68, 3.54, 7.98], [8.24, 8.06, 11.7], [6.45, 7.44, 4.24], [1.66, 1.0, 2.18], [11.74, 1.0, 4.29], [1.86, 9.3, 10.57], [3.08, 5.08, 3.66], [7.86, 6.35, 7.3], [6.41, 1.64, 2.47], [3.69, 6.2, 9.31], [5.81, 11.66, 4.63], [2.28, 11.7, 11.75], [11.86, 6.3, 2.05], [7.84, 3.43, 0.09], [0.93, 7.29, 4.46], [2.97, 2.8, 10.47], [0.3, 2.77, 8.95], [8.62, 6.33, 2.47], [10.71, 11.18, 1.24], [3.7, 1.69, 3.75], [4.81, 5.11, 0.13], [10.56, 4.9, 6.52], [10.14, 6.09, 11.64], [4.63, 1.13, 7.13], [3.26, 10.23, 8.2], [2.39, 5.39, 1.17], [8.22, 1.61, 9.94], [11.25, 8.81, 11.52], [0.77, 10.55, 3.73], [5.67, 4.73, 2.92], [0.11, 9.42, 6.1], [1.69, 2.21, 5.57], [11.33, 0.13, 6.81], [10.45, 3.76, 1.68], [10.45, 1.47, 11.56]]}}, "density": {"method": "The volume that VASP's r²SCAN+rVV10 gave after the learned potential's quench.", "known_error": "It was 4% from the measured density (root mean square) in 45 oxide glasses and dense films.", "g_per_cm3": 7.64}, "thermal_conductivity": {"method": "Calculated by the harmonic theory of Allen and Feldman, in r²SCAN+rVV10 without spin, by our plane-wave PAW DFT code. That relaxed the cell's atoms again at its volume, to 0.003 eV/Å, and found its force constants by perturbation theory, at 500 eV and Γ. They were interpolated to 4×4×4 wavevectors, with the long-ranged forces of the Born charges. A mode's diffusivity sums its couplings to the others by the heat flux, and we gave that sum's delta function a Gaussian's standard deviation of 0.85 meV, which is four spacings of the lower half of the modes. The modes have Bose–Einstein statistics, and the structure is frozen at every temperature. Anharmonicity, the long free paths of sound waves, any electrons' heat and a film's interfaces are left out.", "known_error": "It usually reads low, and it failed its check on films. For about 55 bulk oxide glasses at room temperature, it gave a median 0.8 of the measured value, and 0.65 to 1.1 for eight in ten. About a quarter of those were measured as diffusivities, which we multiplied by our own heat capacities. For 19 oxide and nitride films the median was 0.8 too, but that range was 0.5 to 1.6, and it predicted the changes between one laboratory's films no better than assuming none. In–Zn and In–Ga–Zn oxides read 0.45 to 0.75, and no oxide of Hf or Zr could be checked. Other temperatures are nearly unchecked, and the cold values can be much lower still, as Si₃N₄'s was at 100 K.", "cautions": ["Some of these results are doubtful; see the notes after them."], "at_300_k_w_per_m_k": 0.518, "along_x_y_and_z_at_300_k_w_per_m_k": [0.533, 0.513, 0.507], "by_temperature_w_per_m_k": {"100 K": 0.287, "150 K": 0.378, "200 K": 0.443, "250 K": 0.487, "300 K": 0.518, "400 K": 0.554, "500 K": 0.573, "600 K": 0.584}, "notes_on_the_results": {"cautions": ["In this cell, some interpolated modes away from Γ are imaginary, and are left out."]}}, "dielectric_response": {"method": "Perturbation theory in r²SCAN+rVV10 by our DFT code, on a shifted 2×2×2 mesh, with the ions' part from the harmonic modes at Γ. One soft mode can dominate that part in a cell.", "known_error": "These weren't themselves checked against measurements. In 356 oxide cells both constants were a median 2% above those of a method in VASP, whose static constant erred by about 25% against measured oxides. That one was 1.6 to 1.8 times too high for five of nine films with much La or Zr, and only 0.4 to 0.6 of the four highest measured constants, those of Nb₂O₅, SrTa₂O₆, LaLuO₃ and a bismuth borate.", "electronic_dielectric_constant": 4.55, "static_dielectric_constant": 20.8, "mean_born_charges_e": {"Bi": 3.66, "Hf": 4.72, "La": 4.21, "O": -2.51}}, "run_times": ["r²SCAN+rVV10 relaxation, perturbation theory with a field and Allen–Feldman sums in our DFT code (96 atoms): 798 s on 16 vCPUs (AMD EPYC)."]}